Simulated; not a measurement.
{"formula": "HfVO4F", "space_group": "C2/m", "property": "effective masses", "method": {"name": "r²SCAN without spin–orbit coupling or phonons, as the bare bands' conductivity masses, averaged over each edge's carriers at 300 K", "program": "The DFT code and BoltzTraP2 26.3.1", "known_error": "We have no test on bands as narrow as its holes', whose masses depend strongly on the functional, and whose real carriers often hop as small polarons, while in our tests the electrons' masses of 12 semiconductors were 8% off HSE06's."}, "notes": ["A carrier's mass is the harmonic mean over directions.", "The distance to the next band is the least at one k-point, among the states within 0.1 eV of the edge.", "Values are capped at 50 mₑ. A heavier mass is only rough, and the interpolation's noise can make it far too light.", "Coordinates of k are in the reciprocal axes of the conventional cell.", "The remaining notes are on the crystal's structure and ground state.", "In our tests on thirteen oxides of pentavalent V, the gap in r²SCAN was from 13% narrower than the measured one to 30% wider, and more often wider."], "values": {"electron_mass_mₑ": 1.8, "electron_masses_by_direction_mₑ": {"along [10−1]": 1.1, "along b": 2.0, "at 19° from [101]": 3.4}, "electron_density_of_states_mass_mₑ": 1.9, "effective_density_of_conduction_states_at_300_K_per_cm3": 6.7e+19, "conduction_bottom_at": "zone-boundary point k = (0, 0, 0.5)", "distance_to_the_next_conduction_band_eV": 0.19, "hole_mass_mₑ": 8.6, "hole_masses_by_direction_mₑ": {"at 7° from c": 3.9, "at 7° from the normal to the bc plane": 12, "along b": "over 50"}, "hole_density_of_states_mass_mₑ": 15, "effective_density_of_valence_states_at_300_K_per_cm3": 1.4e+21, "valence_top_at": "near k = (0, 0.22, 0)", "distance_to_the_next_valence_band_eV": 0.19}, "structure": {"cell": {"a": 8.967, "b": 6.745, "c": 6.49, "beta": 108.62}, "sites": [["Hf", "4i", 0.2147, 0, 0.1036], ["V", "4i", 0.3473, 0, 0.7097], ["O", "4i", 0.2523, 0, 0.4434], ["O", "4i", 0.4573, 0, 0.2341], ["O", "8j", 0.2071, 0.3079, 0.1509], ["F", "4i", 0.0158, 0, 0.8301]], "relaxed_in": "r²SCAN", "starting_structure": "a calculated one from the Alexandria database"}, "ground_state": {"method": "r²SCAN", "program": "dft", "energy_above_hull_meV_per_atom": 10, "magnetic_order": "none"}, "notes_on_the_results": {"notes": ["Holes, whose edge lies at a point near k = (0, 0.22, 0): 3.85 mₑ at 7° from c, 11.8 at 7° from the normal to the bc plane and 210 along b, with a harmonic mean of 8.60. Their density-of-states mass, with all bands and valleys, is 14.9 mₑ. At the edge's own wavevector, the next band lies 0.49 eV lower. Among the states within 0.1 eV of the edge, that vertical distance falls to about 0.19 eV."]}, "run_times": {"this_property": ["r²SCAN single point with band energies, 5 runs (14 atoms, 48 k-points): from 8 s (bands at 88 k-points) to 16 s (bands at 320 k-points) on 16 vCPUs (AMD EPYC), summing to 53 s.", "r²SCAN single point with band energies (14 atoms, 48 k-points, bands at 1 k-point): 8 s on 4 vCPUs (AMD EPYC).", "BoltzTraP2, band interpolation and Boltzmann transport (14 atoms, 6 bands, 462 irreducible k-points): 8 s on 4 vCPUs (AMD EPYC).", "Together these used 15 vCPU-minutes."]}}